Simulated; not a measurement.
{"formula": "Cs2Ac2PaS6", "space_group": "C2/m", "property": "electric field gradients and quadrupole couplings", "method": {"name": "r²SCAN+rVV10", "program": "dft", "known_error": "In our tests on 74 crystals, none a known magnet or with a U, 83 quadrupole couplings lay typically 10% from the measured ones, but small ones can be far off, and in four salts with nearly degenerate d orbitals Fe's Mössbauer splittings were mostly 1.6 to 3 times too large."}, "notes": ["The gradients are for atoms at rest. Vzz is the tensor's principal value of largest size. A coupling is the size of eQVzz/h, for the isotope's tabulated quadrupole moment Q (Stone, IAEA, INDC(NDS)-0833, 2021). A site's number counts its element's sites in the structure's order.", "Spin–orbit coupling is left out, which can move the gradients at and beside Pa. In our tests it moved some heavy elements' by next to nothing, and Bi's in Bi₂Se₃ by over half.", "We haven't compared a gradient at Ac with measurement, so the known error doesn't cover it.", "The gradients are those of the magnetic state, whose order, uneven filling of the orbitals or slight distortion can give a site a gradient or an asymmetry that the structure's symmetry forbids. Where it makes a site's atoms differ, the largest is given. An NQR line leaves out the hyperfine field of that order, which would split it.", "The remaining notes are on the crystal's structure and ground state.", "Few compounds of Pa have been made, so a missing competing phase is likelier than usual.", "A partly filled 5f shell has several states in r²SCAN, and a calculation can end in one that is up to 0.1 eV per atom above the lowest, with another gap and another ranking of the magnetic orders.", "r²SCAN puts the filled 5f levels of protactinium too high and the empty ones too low, so the real gap may be much wider than r²SCAN's.", "With spin–orbit coupling a gap in r²SCAN+rVV10 is usually too narrow, so it needn't be nearer the real one than the gap without.", "r²SCAN+rVV10 can choose the wrong magnetic order, or give one to a crystal that really has none."], "caution": "Some of these results are doubtful; see the notes after them.", "values": {"sites": {"Cs": {"Vzz_1e21_V_per_m2": -9.69, "asymmetry": 0.16, "isotope": "133Cs", "quadrupole_coupling_size_MHz": 0.803, "highest_NQR_line_MHz": 0.172}, "Ac": {"Vzz_1e21_V_per_m2": 20.3, "asymmetry": 0.05}, "Pa": {"Vzz_1e21_V_per_m2": null}, "S1": {"Vzz_1e21_V_per_m2": -0.45, "asymmetry": 0.93, "Vzz_axis": "at 15° to its shortest bond (to Pa)", "isotope": "33S", "quadrupole_coupling_size_MHz": 0.75, "highest_NQR_line_MHz": 0.426}, "S2": {"Vzz_1e21_V_per_m2": 0.38, "asymmetry": 1.0, "isotope": "33S", "quadrupole_coupling_size_MHz": 0.635, "highest_NQR_line_MHz": 0.367}}}, "structure": {"cell": {"a": 7.528, "b": 12.892, "c": 8.509, "beta": 107.23}, "sites": [["Cs", "4g", 0, 0.1706, 0], ["Ac", "4h", 0, 0.3347, 0.5], ["Pa", "2c", 0, 0, 0.5], ["S", "4i", 0.2434, 0, 0.3146], ["S", "8j", 0.2165, 0.1566, 0.6842]], "relaxed_in": "r²SCAN+rVV10", "starting_structure": "a calculated one from the Alexandria database"}, "ground_state": {"method": "r²SCAN+rVV10", "program": "dft", "energy_above_hull_meV_per_atom": 53, "magnetic_order": "ferromagnetic", "kind_of_order_is_decided_in_this_method": false}, "notes_on_the_results": {"notes": ["In 10²¹ V/m², Vzz comes out as +12.3 (asymmetry 0.29) at Pa. That isn't given as a value, since the f shell may be partly filled, and this calculation can't be relied on for which of its orbitals are filled.", "By Löwdin's projections, S1's p orbital along the axis of Vzz holds 1.55 electrons, and the two across it 1.55 each on average; S2's p orbital along the axis of Vzz holds 1.54 electrons, and the two across it 1.56 each on average. These counts move charge from anions to cations, so they compare only between sites with like neighbours, and to about 0.03 electron. In our tests an imbalance of under 0.2 electron followed the gradient poorly.", "Where the asymmetry is near 1, Vzz's sign and axis say little.", "The remaining notes are on the crystal's structure and ground state.", "The ground state's moments on protactinium are the spins alone, without the orbital moments that spin–orbit coupling brings. The real moments on protactinium, and their order, may be quite different, or they may vanish.", "The magnetic order is undecided, since the lowest states are too close to rank with confidence. The spins lie 7.5 Å or more apart and hardly couple, so they would be paramagnetic at all but the lowest temperatures."]}, "run_times": {"this_property": ["r²SCAN+rVV10 single point with electric field gradients (11 atoms, 100 k-points, spin-polarised): 65 s on 16 vCPUs (Intel Xeon).", "r²SCAN+rVV10 single point (11 atoms, 100 k-points, spin-polarised): 70 s on 16 vCPUs (Intel Xeon).", "Together these used 36 vCPU-minutes."]}}